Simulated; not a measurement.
{"formula": "La2Cu2Sn3", "space_group": "Cmcm", "property": "optical response and colour of a metal", "method": {"name": "r²SCAN", "program": "dft", "known_error": "In our tests on 21 metals, its reflectance near 633 nm missed the measured one by 4 percentage points in the median, but by 19 to 28 in copper, TiN and AuAl₂, and in an earlier test by 38 in VN."}, "notes": ["The spectrum is that of independent particles, without local fields or spin–orbit coupling. The free electrons' damping isn't calculated, but taken as 0.1 eV. The transitions between bands are smeared by 0.1 eV, and their lifetimes, which would smooth peaks and dips, are left out.", "A reflectance is a flat surface's at normal incidence, and the colour is that of its mirror reflection in daylight. They and ε are means over polarisations. The film is free-standing and has that mean ε, and the sunlight is AM1.5G. The sphere is far smaller than the wavelength, and a value for a range is a mean over photon energy.", "r²SCAN puts the filled d bands of Cu too high, so any transitions from them begin too low, in a true metal by some tenths of an eV. r²SCAN misplaces the f levels of La, so the transitions from or to them are unreliable.", "The lowest plasmon is taken as the first energy at which ε₁ rises through zero with an ε₂ under 2, or under 5 if that zero is sharp. The strongest peak of energy loss can lie far higher. Over 8 eV ε₁ often grazes zero, so the plasmon can be many eV wide, and another zero could have counted. Its energy hasn't been tested against measurement."], "values": {"unscreened_plasma_energy_of_free_electrons_eV": 2.31, "least_unscreened_plasma_energy_over_polarisations_eV": 1.53, "polarisation_of_plasmon_and_onset": "along a", "lowest_plasmon_eV": 13.16, "interband_onset_eV": null, "reflectance_percent": {"450 nm": 50, "550 nm": 50, "633 nm": 54, "650 nm": 55}, "permittivity_at_633_nm": {"ε1": 2.7, "ε2": 22}, "interband_ε2": {"0.5 eV": 44, "0.75 eV": 28, "1 eV": 21, "1.25 eV": 24, "1.5 eV": 24, "2 eV": 22, "3 eV": 15, "5 eV": 8.8}, "colour_CIELAB": {"L*": 77, "a*": 2, "b*": 1, "C*": 2}, "sunlight_absorbed_by_an_opaque_piece_percent": 47, "daylight_through_a_10_nm_film_percent": 23, "width_of_hyperbolic_range_eV": 0.0, "absorption_of_a_small_sphere_in_water_um2_per_um3": {"400 to 700 nm": 13, "700 to 1350 nm": 4.6}, "mean_interband_ε2_from_800_to_2500_nm": 27}, "structure": {"cell": {"a": 4.737, "b": 19.938, "c": 7.212}, "sites": [["La", "4c", 0, 0.0468, 0.25], ["La", "4c", 0, 0.8362, 0.25], ["Cu", "8f", 0, 0.3061, 0.5705], ["Sn", "4c", 0, 0.2205, 0.25], ["Sn", "8f", 0, 0.4305, 0.0534]], "relaxed_in": "r²SCAN", "starting_structure": "a calculated one from the Alexandria database"}, "ground_state": {"method": "r²SCAN", "program": "dft", "energy_above_hull_meV_per_atom": 28, "magnetic_order": "none"}, "notes_on_the_results": {"notes": ["The free electrons' plasma energy is 2.31 eV (2.7 along a, 1.5 along b and 2.5 along c). The plasmon is given for light polarised along a, where the crystal conducts best. That polarisation's ε₁ first rises through zero at 0.96 eV, but with an ε₂ of 22 that is too damped to count as a plasmon. The lowest zero that is sharp, or has little loss, is the plasmon at 13.16 eV.", "For light polarised along a, the ε₂ of the transitions between bands is already over 1 at 0.3 eV, the lowest energy that is looked at, so no onset is given. A clear window, in which it stays under 1 just above the plasmon, is looked for only where the plasmon lies under 5 eV.", "At 633 nm, by axis, ε is 7.6 + 20i along a, −3.3 + 24i along b and 3.7 + 23i along c. Depending on the polarisation, it reflects 49% along a, 59% along b and 54% along c, a contrast of 10 points.", "The absorption of a small sphere of it in water has no strong, clear peak between 0.5 and 5 eV, but rises to 62 μm² per μm³ by 5 eV. The sphere's plasmon needs ε₁ near −3.5 and a small ε₂.", "From 1.77 eV to 2.57 eV, ε₁ is negative for one polarisation and positive for another, and that is the widest of several such stretches. But to count as hyperbolic it has to be larger in size than ε₂ in both, and no such range is 0.05 eV wide. Within that stretch it comes nearest at 1.88 eV, where ε is 9.2 + 19i along a, −4.6 + 27i along b and 5.6 + 26i along c."]}, "run_times": {"this_property": ["r²SCAN single point with independent-particle optics (14 atoms, 162 k-points, 247 bands, k·p interpolation between the k-points): 4.3 min on 4 vCPUs (AMD EPYC)."]}}